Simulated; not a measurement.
{"formula": "ThPtAs", "space_group": "P3m1", "property": "relaxed structure and formation energy", "method": {"name": "r²SCAN", "program": "our DFT code", "known_error": "On compounds other than oxides and halides in our tests, it missed measured formation enthalpies by 0.06 eV per atom and volumes by 1.6% on average. Its competing phases and elements may have used any of our builds. Put on one zero, their energies agreed within 0.13 meV per atom in nine of ten, but about one magnetic run in fifty ended in another state."}, "notes": ["A learned potential took the relaxation's first steps, and DFT finished it. No distortion of lower symmetry was looked for, except any that an order of spins or orbitals brings, so the crystal may be unstable against one.", "The values with spin–orbit coupling rest on a further run, with no atom moved. All the others leave it out. In our tests on ThN and ThTe, the coupling raised the formation energy by 0.01 eV per atom in our DFT code, but by 0.06 and 0.03 in VASP.", "The hull is built from a list of measured and predicted phases of these elements, in the same method. Most of those were relaxed by a learned potential and then loosely by DFT, which in a few left the potential's cell as it was.", "In our tests the cohesive energies of 22 transition metals missed by 0.4 eV per atom on average, and a compound carries its elements' errors in proportion.", "In our tests the cohesive energies of Th to Cm missed by up to 1 eV per atom.", "The states at the Fermi level are averaged over about 0.1 eV.", "The formation energy is relative to fcc Th, fcc Pt and black As (not its usual form).", "Our list of phases has no other structure of this formula, so none was compared.", "Thorium has no stable isotope, so this crystal is radioactive."], "values": {"formation_energy_eV_per_atom": -1.366, "energy_above_hull_meV_per_atom": 0, "cohesive_energy_eV_per_atom": 6.2, "band_gap_eV": 0.0, "states_at_fermi_level_per_eV_per_atom": 0.61, "unenhanced_sommerfeld_coefficient_mJ_per_K2_per_mol_of_atoms": 1.44, "density_g_per_cm3": 12.76, "volume_Å3_per_atom": 21.77, "magnetic_order": "none", "formation_energy_with_spin_orbit_eV_per_atom": -1.358, "band_gap_with_spin_orbit_eV": 0.0, "states_at_fermi_level_with_spin_orbit_per_eV_per_atom": 0.58, "dimensions_of_bonding": 3, "is_polar": true, "nearest_neighbours_Å": {"Pt–As": 2.52, "Th–Pt": 3.07}, "neighbours": {"Th": "6 Pt (3 at 3.07 and 3 at 3.36 Å) and 6 As (3 at 3.13 and 3 at 3.29 Å) [ThAs₆ trigonal prism]", "Pt": "3 As at 2.52 Å and 6 Th (3 at 3.07 and 3 at 3.36 Å)", "As": "3 Pt at 2.52 Å and 6 Th (3 at 3.13 and 3 at 3.29 Å)"}, "lowest_mixture_of_other_formulas": [{"formula": "Th3Pt3As4", "space_group": "I-43d", "share_of_atoms": 0.556, "formation_energy_eV_per_atom": -1.314, "structure_is_from": "Alexandria"}, {"formula": "ThPt2", "space_group": "I4/mmm", "share_of_atoms": 0.25, "formation_energy_eV_per_atom": -1.327, "structure_is_from": "the Materials Project"}, {"formula": "Th3As4", "space_group": "I-43d", "share_of_atoms": 0.194, "formation_energy_eV_per_atom": -1.555, "structure_is_from": "the Materials Project"}], "energy_above_that_mixture_meV_per_atom": -2}, "structure": {"cell": {"a": 4.312, "c": 4.055}, "sites": [["Th", "1a", 0, 0, 0], ["Pt", "1b", "1/3", "2/3", 0.443], ["As", "1c", "2/3", "1/3", 0.5311]], "relaxed_in": "r²SCAN", "before_relaxation": {"source": "a calculated one from the Open Quantum Materials Database", "space_group": "P3m1", "cell": {"a": 4.349, "c": 4.013}, "sites": [["Th", "1a", 0, 0, 0], ["Pt", "1b", "1/3", "2/3", 0.4468], ["As", "1c", "2/3", "1/3", 0.5296]]}}, "notes_on_the_results": {"notes": ["Through its 6 As, Th shares faces with 2 Th, edges with 6 Th and 6 Pt, and corners with 12 Th (Th–As–Th 134°) and 6 Pt. Through its 3 As, Pt shares edges with 6 Th, and corners with 6 Th and 6 Pt (Pt–As–Pt 118°).", "No lower state came from starting with parallel or opposed spins."]}, "run_times": {"relaxation_and_ground_state": ["The learned potential PET-MAD, first guess at the structure, which DFT may not use (3 atoms): 11 s on 4 vCPUs (AMD EPYC).", "Our DFT code, r²SCAN single point, 10 runs: from 8 s (3 atoms, 576 k-points, light settings) to 44 s (6 atoms, 288 k-points, spin-polarised, light settings) on 4 vCPUs (Intel Xeon), summing to 3.0 min.", "Our DFT code, r²SCAN relaxation (3 atoms, 675 k-points, 6 steps): 20 s on 4 vCPUs (Intel Xeon).", "Our DFT code, r²SCAN relaxation (3 atoms, 3,888 k-points, 5 steps): 23 s on 16 vCPUs (Intel Xeon).", "Our DFT code, r²SCAN single point with band energies (3 atoms, 810 k-points, bands at 392 k-points): 18 s on 4 vCPUs (Intel Xeon).", "Our DFT code, r²SCAN single point with density of states (3 atoms, 2,366 k-points): 35 s on 4 vCPUs (Intel Xeon).", "Our DFT code, r²SCAN+SOC single point with density of states (3 atoms, 2,366 k-points): 29 s on 16 vCPUs (Intel Xeon).", "Together these used 31 vCPU-minutes."]}}